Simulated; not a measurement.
{"formula": "Na2Ag2PuSe4", "space_group": "C2/m", "property": "relaxed structure and formation energy", "method": {"name": "r²SCAN", "program": "dft", "known_error": "On compounds of Pa to Cm in our tests, with or without rVV10, it missed over 50 measured formation enthalpies by 0.07 to 0.08 eV per atom and 147 volumes by 2.2% on average."}, "notes": ["A learned potential took the relaxation's first steps, and DFT finished it. No distortion of lower symmetry was looked for, except any that an order of spins or orbitals brings, so the crystal may be unstable against one.", "The values with spin–orbit coupling rest on a further run, with no atom moved and the spins started along c. All the others leave it out. With Pa to Cm we haven't tested the coupling's effect on the formation energy against measurement, and it can differ much between functionals and between programs.", "The hull is built from a list of measured and predicted phases of these elements, in the same method. Most of those were relaxed by a learned potential and then loosely by DFT, which in a few left the potential's cell as it was.", "In our tests the cohesive energies of 22 transition metals missed by 0.4 eV per atom on average, and a compound carries its elements' errors in proportion.", "In our tests the cohesive energies of Th to Cm missed by up to 1 eV per atom.", "The density takes Pu's mass number as 244.", "A label such as Se1 counts that element's sites, in the structure's order.", "Our list of phases has no other structure of this formula, so none was compared.", "A partly filled 5f shell has several states in r²SCAN, and a calculation can end in one that is up to 0.1 eV per atom above the lowest, with another gap and another ranking of the magnetic orders.", "The moments on plutonium are the spins alone, without the orbital moment, which opposes the spin and is usually as large or larger. The real moments on plutonium, and their order, may be quite different, or they may vanish. With five 5f electrons plutonium's real moment is about 1 μB at most, and with six it is zero, so a larger spin here doesn't mean a larger real moment.", "Plutonium has no stable isotope, so this crystal is radioactive.", "r²SCAN can choose the wrong magnetic order, or give one to a crystal that really has none."], "caution": "Some of these results are doubtful; see the notes after them.", "structure": {"cell": {"a": 15.019, "b": 4.18, "c": 7.689, "beta": 115.11}, "sites": [["Na", "4i", 0.1409, 0, 0.5557], ["Ag", "4i", 0.32, 0, 0.016], ["Pu", "2a", 0, 0, 0], ["Se", "4i", 0.209, 0, 0.2262], ["Se", "4i", 0.4946, 0, 0.74]], "relaxed_in": "r²SCAN", "before_relaxation": {"source": "a calculated one from the Alexandria database", "space_group": "C2/m", "cell": {"a": 15.259, "b": 4.181, "c": 7.668, "beta": 115.32}, "sites": [["Na", "4i", 0.1397, 0, 0.5618], ["Ag", "4i", 0.3212, 0, 0.0221], ["Pu", "2a", 0, 0, 0], ["Se", "4i", 0.2068, 0, 0.2239], ["Se", "4i", 0.4943, 0, 0.7389]]}}, "values": {"formation_energy_eV_per_atom": -1.073, "energy_above_hull_meV_per_atom": 13, "cohesive_energy_eV_per_atom": 3.43, "band_gap_eV": 0.19, "gap_is_direct": false, "least_direct_gap_eV": 0.48, "density_g_per_cm3": 6.24, "volume_Å3_per_atom": 24.28, "magnetic_order": "antiferromagnetic", "kind_of_order_is_decided_in_this_method": true, "net_moment_μB_per_formula_unit": 0.0, "formation_energy_with_spin_orbit_eV_per_atom": -1.076, "band_gap_with_spin_orbit_eV": 0.15, "dimensions_of_bonding": 3, "is_polar": false, "nearest_neighbours_Å": {"Ag–Se": 2.61, "Pu–Se": 2.87, "Na–Se": 3.01}, "neighbours": {"Na": "7 Se (5 at 3.01 to 3.12 and 2 at 3.72 Å) and 3 Ag (1 at 3.42 and 2 at 3.73 Å)", "Ag": "4 Se (1 at 2.61, 2 at 2.71 and 1 at 2.77 Å), 2 Ag at 2.90 Å, 1 Na at 3.42 Å and 2 Pu at 3.46 Å [AgSe₄ tetrahedron, angles 101 to 116°]", "Pu": "6 Se at 2.87 Å and 4 Ag at 3.46 Å [PuSe₆ octahedron, angles 83 to 97°]", "Se1": "3 Ag (2 at 2.71 and 1 at 2.77 Å), 1 Pu at 2.87 Å and 3 Na (2 at 3.01 and 1 at 3.11 Å)", "Se2": "1 Ag at 2.61 Å, 2 Pu at 2.87 Å and 4 Na (2 at 3.12 and 2 at 3.72 Å)"}, "shortest_distances_of_other_pairs_Å": {"Na–Pu": 3.88, "Na–Na": 3.95}, "lowest_mixture_of_other_formulas": [{"formula": "Na2PuSe3", "space_group": "C2/m", "share_of_atoms": 0.667, "formation_energy_eV_per_atom": -1.563, "structure_is_from": "Alexandria"}, {"formula": "Ag2Se", "space_group": "P2_12_12_1", "share_of_atoms": 0.333, "formation_energy_eV_per_atom": -0.132, "structure_is_from": "the Materials Project"}], "energy_above_that_mixture_meV_per_atom": 13}, "notes_on_the_results": {"notes": ["Through its 7 Se, Na shares faces with 3 Na and 1 Pu, edges with 4 Na, 3 Ag and 1 Pu, and corners with 7 Ag and 6 Pu. Through its 4 Se, Ag shares edges with 3 Na, 2 Ag and 2 Pu, and corners with 7 Na, 2 Ag (Ag–Se–Ag 101°) and 1 Pu. Through its 6 Se, Pu shares faces with 2 Na, edges with 2 Na, 4 Ag and 2 Pu, and corners with 12 Na and 2 Ag.", "The formation energy is relative to bcc Na, fcc Ag, distorted δ-Pu (not its usual form, antiferromagnetic in r²SCAN, unlike the real metal) and trigonal Se.", "Its gap is called direct or indirect in the zone of the magnetic cell, which is twice as large as the crystal's primitive cell and folds its bands. r²SCAN puts the filled 5f levels of plutonium too high and the empty ones too low, so the real gap may be much wider than r²SCAN's.", "Spin–orbit coupling changes the gap by at most a third, and on average narrows the direct gaps by under a third of the least one, so the bands are taken not to be inverted by it. Its band edges weren't searched for again with spin–orbit coupling, so its gap with that may be too wide."]}, "run_times": {"relaxation_and_ground_state": ["The learned potential PET-OMat, first guess at the structure, which DFT may not use (9 atoms): 11 s on 4 vCPUs (AMD EPYC).", "r²SCAN single point, 7 runs (spin-polarised): from 49 s (18 atoms, 30 k-points, light settings) to 87 s (9 atoms, 48 k-points) on 4 vCPUs (Intel Xeon), summing to 7.8 min.", "r²SCAN single point, 8 runs (spin-polarised): from 25 s (18 atoms, 36 k-points, light settings) to 72 s (18 atoms, 120 k-points) on 16 vCPUs, summing to 5.7 min.", "r²SCAN relaxation (9 atoms, 96 k-points, spin-polarised, 7 steps): 2.6 min on 16 vCPUs (Intel Xeon).", "r²SCAN single point with band energies, 3 runs (18 atoms, spin-polarised): from 58 s (36 k-points, bands at 11 k-points) to 2.8 min (120 k-points, bands at 117 k-points) on 16 vCPUs (Intel Xeon), summing to 5.7 min.", "r²SCAN+SOC single point with band energies (18 atoms, 36 k-points, bands at 11 k-points): 14 min on 16 vCPUs (Intel Xeon).", "Together these used 7.9 vCPU-hours."]}}